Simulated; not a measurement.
{"formula": "FePtAu2", "space_group": "P4mm", "property": "orbital make-up of the electronic states", "method": {"name": "r²SCAN, with Löwdin's projections of the states", "program": "our DFT code", "known_error": "In our tests on 61 crystals, our DFT code and VASP agreed within 0.05 eV on a centre and 1 point on a share nine times in ten, but another choice of orbitals often changes a share by 10 to 60% of itself, and typically moves a centre by 0.1 eV, or by 0.3 for an early metal's d and 0.7 for a metal's p."}, "notes": ["Our DFT code projects the states on free atoms' orbitals, made orthogonal by Löwdin's method, and our own script averages over energy, so counts and shares are approximate.", "A shell's centre is the mean energy of the middle 80% of its filled states, over all its element's atoms, and its marks are the means around their 10% and 90% points. Its count includes its share of the bonds, so a formally empty shell has one too.", "Energies are from the Fermi level, and states are counted down to −12 eV. A shell may have gaps between its marks, so its centre is a mean and needn't be a level. Weight in a distant band can pull a mark far out, and the centre too.", "Densities of states are of both spins, and are converged to about 5%, except beside narrow peaks and in dips. Those at the Fermi level are averaged over about 0.1 eV, so beside a steep edge they take in its tail.", "The rest of the states lies in shells that aren't named, such as most elements' outer s, or in no orbital, as between the atoms. Most metals' empty p shells aren't projected on, so their neighbours' counts and shares take in part of that weight.", "These states are calculated without spin–orbit coupling, which would split Au 5d and Pt 5d.", "The remaining notes are on the crystal's structure and ground state.", "r²SCAN puts the magnetic metals Cr, Fe and Co too low in energy beside many of their compounds, so one that has been made can seem unstable, most of all where that element is among its competing phases.", "r²SCAN can give a metal moments that are too large, or that the real one lacks, and can choose the wrong order."], "structure": {"cell": {"a": 2.817, "c": 7.94}, "sites": [["Fe", "1a", 0, 0, 0], ["Pt", "1b", 0.5, 0.5, 0.2145], ["Au", "1a", 0, 0, 0.4826], ["Au", "1b", 0.5, 0.5, 0.7606]], "relaxed_in": "r²SCAN", "starting_structure": "a calculated one from the Alexandria database"}, "values": {"filled_shells": {"Fe 3d": {"electrons_per_atom": 6.5, "centre_eV": -3.41, "lower_mark_eV": -5.6, "upper_mark_eV": -0.7}, "Pt 5d": {"electrons_per_atom": 9.1, "centre_eV": -3.35, "lower_mark_eV": -5.8, "upper_mark_eV": -1.2}, "Au 5d": {"electrons_per_atom": 9.7, "centre_eV": -4.57, "lower_mark_eV": -6.6, "upper_mark_eV": -2.4}}, "states_at_the_fermi_level_per_eV_per_atom": 0.53, "mean_states_per_eV_per_atom_in_ranges_from_the_fermi_level": {"−1.5 to 0 eV": 0.64, "−0.3 to 0 eV": 0.55, "0 to 0.3 eV": 0.49, "0 to 1.5 eV": 0.63}, "shares_at_the_fermi_level_percent": {"Fe 3d": 44, "Pt 5d": 16, "Au 5d": 11, "the rest": 29}, "states_at_the_fermi_level_per_eV_per_atom_of_its_element": {"Fe 3d": 0.93, "Pt 5d": 0.35, "Au 5d": 0.12}}, "ground_state": {"method": "r²SCAN", "program": "our DFT code", "energy_above_hull_meV_per_atom": 87, "magnetic_order": "ferromagnetic"}, "notes_on_the_results": {"notes": ["Within 1.5 eV of the Fermi level the density of states, per eV and atom and averaged over about 0.1 eV, is highest (1.08) at +1.30 eV. Within 1.5 eV of the Fermi level it is lowest (0.47) at +0.85 eV."]}, "run_times": {"this_property": ["Our DFT code, r²SCAN single point with density of states (4 atoms, 845 k-points, 4,761-point k-mesh for the density of states, spin-polarised): 89 s on 4 vCPUs (AMD EPYC)."]}}